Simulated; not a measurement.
{"material": "amorphous SiO₂/largely crystalline HfO₂ with an oxide layer of 75% Li and 25% V", "family": "dipole layers between amorphous silica and largely crystalline hafnia", "design": {"dopant": "V", "codopant": "Li", "share": 75}, "added_cations_1e14_per_cm2": {"Li": 5.44, "V": 1.81}, "method": "Learned potentials made this structure. NEP89 quenched the two films, and PET-MAD relaxed them, and then, with every mass set to 25 u, melted the middle of the stack at 5000 K, held it at 3200 K for 4.5 ps, cooled it to 1400 K in 9 ps and then to 100 K, and relaxed it. r²SCAN at 500 eV (PAW, Γ point, dipole correction) then relaxed it for up to 12 steps, towards 0.12 eV/Å. Atoms tagged 0 stayed where the potentials put them, and those tagged 2 moved as one body. The undoped stacks' and crystalline oxides' values were calculated beforehand in the DFT code, with the same PAW files. A threshold shift is the vacuum step of a blank, which is the same stack with a layer of HfO₂, less this stack's.", "check_against_measurements": "This method missed its check: for six elements, differences between mean shifts were 0.32 V off, where 0.25 was allowed and predicting no change gives 0.44. That supports a large change's direction, and not its size. The other quantities are unchecked. No measured shift was compared for Li. No measured shift was compared for V.", "limits": "There is no silicon channel, gate metal or fixed charge, and the layer was put at the interface by hand. The potentials have no explicit long-range electrostatics. PET-MAD's energies favour large dipoles more than r²SCAN's do, so it probably exaggerates differences between layers. The slab's free faces can set its gap. The melt's height is fixed by an assumed volume for each oxide, which the added thickness mostly repeats.", "note": "This is one small glass. Its step scatters from glass to glass by 0.6 to 1.2 V, depending on the layer, so only the mean of many is a prediction. A state's shares are as the DFT code divides it among the atoms, and another division would give other shares.", "zero_of_the_shifts": "The blank only adds HfO₂ to HfO₂, which should shift nothing, yet its vacuum step lies 0.26 ± 0.05 V from that of the stack with no layer, for an unknown cause. So the zero of these shifts is unsure by about that much, and those from the blank were mostly more negative than the measured ones.", "threshold_shift_of_all_cells_V": {"mean": -0.813, "standard_error": 0.087, "cells": 126, "mean_from_the_stack_with_no_layer": -0.547}, "r2SCAN": {"vacuum_step_hafnia_less_silica_eV": -0.071, "slab_gap_eV": 1.67, "highest_filled_state_shares": {"O": 0.95, "Si": 0.0, "Hf": 0.05, "V": 0.0, "Li": 0.0}, "lowest_empty_state_shares": {"O": 0.25, "Si": 0.01, "Hf": 0.01, "V": 0.73, "Li": 0.0}, "threshold_shift_V": -1.43, "largest_force_left_eV_per_angstrom": 0.101, "dopants": {"Li": {"effective_coordination_number": 3.03, "oxygen_bond_angstrom": 1.976, "share_of_its_oxygens_on_Si": 0.5, "share_of_its_oxygens_on_Hf": 0.78}, "V": {"effective_coordination_number": 4.3, "oxygen_bond_angstrom": 1.764, "share_of_its_oxygens_on_Si": 0.2, "share_of_its_oxygens_on_Hf": 0.8}}, "Si_O_Si_bridges": 42, "oxygens_on_one_Si": 12, "O_O_bonds": 0}, "structure_from_the_learned_potentials": {"cell_angstrom": [10.5, 10.5, 28.0], "elements": "O Si O O O O Si O O O Si O O O Si O O Si O Si O Si O O O Si O Si Si O Si Si O O O O Si O O O O O Si O O O O O Si Si Si Si O O O O O O O O Si O O Si Si Si O O Si O Si O O Hf O Hf Hf Hf Hf O Hf O Hf Hf O O Hf O Hf O Hf O Hf O O Hf O O O Hf O Hf O O O O O O O O O O Hf O O O O O O O O O O O Hf Hf Hf O Hf O O Hf O O O O Hf O Hf O Hf O O O O O O V V O Li Li O Li O Li Li Li O O", "tags": "0101000010011010010001010111010000100011110111101101010110111110100100111122112212211212121122221111122122211221212221111222122111121211122221211111111111111111", "positions_angstrom": [[2.121, 7.28, 5.184], [6.385, 9.403, 9.774], [10.264, 1.556, 7.919], [4.901, 9.576, 16.53], [2.691, 8.242, 7.674], [8.355, 8.876, 6.739], [4.831, 10.38, 6.068], [0.05, 10.174, 5.958], [8.105, 2.454, 10.909], [6.27, 8.581, 8.307], [0.687, 0.964, 6.696], [2.268, 9.184, 10.933], [1.272, 2.822, 9.985], [10.127, 7.461, 5.555], [1.467, 7.81, 11.119], [0.096, 8.623, 7.971], [5.405, 4.219, 6.334], [5.703, 4.741, 9.968], [1.073, 3.748, 7.524], [0.381, 2.865, 8.678], [3.674, 9.359, 5.49], [8.697, 3.917, 10.43], [3.021, 3.514, 5.661], [9.073, 10.002, 12.572], [0.8, 4.905, 5.2], [4.597, 6.587, 14.511], [7.003, 3.824, 13.911], [3.536, 9.186, 15.694], [0.868, 6.426, 5.768], [5.686, 3.104, 10.018], [1.425, 3.586, 5.949], [3.498, 0.993, 8.291], [4.831, 1.484, 5.594], [4.603, 10.494, 7.66], [6.548, 0.562, 9.884], [6.742, 6.724, 6.577], [9.913, 8.779, 6.509], [4.023, 2.496, 7.893], [3.4, 0.756, 9.847], [2.193, 4.246, 11.912], [7.766, 8.835, 10.503], [9.953, 4.225, 11.47], [6.857, 8.356, 6.821], [4.612, 5.285, 11.116], [2.392, 6.834, 12.037], [9.467, 3.709, 9.036], [5.452, 2.07, 15.015], [1.055, 6.288, 7.387], [3.257, 5.456, 12.087], [6.622, 2.25, 13.855], [1.317, 7.613, 8.277], [8.885, 8.662, 11.708], [0.813, 2.128, 5.546], [10.396, 8.098, 11.396], [2.126, 0.716, 7.438], [3.512, 0.408, 12.355], [0.994, 4.393, 19.137], [6.137, 9.443, 5.825], [8.263, 7.422, 12.614], [1.459, 7.01, 9.732], [3.61, 10.109, 10.984], [0.691, 2.034, 12.321], [3.742, 5.435, 13.66], [5.452, 5.758, 6.948], [6.534, 1.918, 10.788], [3.242, 7.932, 6.156], [4.287, 6.706, 6.341], [4.963, 9.218, 10.604], [4.372, 2.923, 6.35], [5.309, 5.519, 8.554], [0.893, 3.373, 11.476], [7.353, 4.95, 10.445], [0.54, 6.474, 16.167], [9.634, 0.118, 18.519], [2.669, 3.352, 20.795], [4.419, 4.767, 21.28], [5.556, 5.905, 17.847], [6.538, 2.723, 18.741], [4.419, 10.014, 21.294], [6.173, 5.879, 21.0], [6.056, 9.232, 18.398], [9.668, 3.349, 20.799], [0.919, 4.764, 21.28], [2.717, 8.712, 18.694], [1.943, 2.728, 14.726], [2.668, 0.627, 20.998], [9.011, 7.164, 16.815], [4.418, 8.64, 22.766], [0.688, 1.926, 16.296], [7.915, 3.391, 22.753], [4.603, 1.184, 16.629], [4.345, 4.767, 19.106], [9.67, 2.098, 22.382], [2.668, 8.601, 20.81], [4.415, 3.395, 22.751], [0.92, 10.012, 21.294], [7.849, 6.234, 15.306], [7.032, 9.134, 14.579], [9.612, 8.672, 17.804], [9.614, 3.572, 18.587], [3.763, 7.961, 14.654], [7.921, 4.764, 21.284], [0.918, 6.199, 22.811], [4.547, 2.257, 18.489], [4.419, 0.956, 22.811], [6.166, 3.354, 20.796], [6.166, 8.602, 20.811], [9.725, 5.723, 18.068], [8.395, 1.928, 18.702], [0.92, 0.954, 22.812], [0.922, 3.393, 22.751], [6.296, 4.003, 17.227], [2.669, 7.346, 22.39], [9.967, 3.484, 16.484], [7.924, 6.198, 22.814], [9.669, 0.621, 21.003], [6.171, 0.627, 21.0], [1.562, 7.002, 18.64], [0.427, 1.89, 18.353], [2.643, 1.92, 17.074], [0.993, 9.845, 19.2], [9.67, 5.877, 20.996], [9.667, 8.598, 20.809], [4.419, 6.2, 22.81], [2.099, 1.158, 13.611], [7.918, 10.012, 21.296], [6.169, 2.102, 22.381], [7.818, 4.405, 19.225], [2.843, 3.344, 18.607], [7.04, 7.38, 17.719], [6.281, 0.756, 17.66], [2.67, 2.103, 22.38], [6.078, 1.799, 12.338], [2.668, 5.879, 20.995], [2.381, 4.684, 17.072], [3.282, 0.158, 15.044], [9.058, 10.277, 14.705], [7.919, 0.953, 22.816], [9.67, 7.345, 22.39], [0.919, 8.64, 22.766], [6.171, 7.348, 22.392], [4.307, 9.95, 19.184], [7.914, 8.639, 22.767], [4.492, 7.553, 18.363], [0.49, 0.464, 14.539], [5.942, 6.809, 13.646], [2.366, 8.92, 16.745], [1.053, 5.77, 17.59], [7.578, 7.603, 14.221], [9.576, 0.533, 16.538], [9.28, 1.394, 12.28], [10.197, 7.608, 19.334], [7.979, 1.4, 14.152], [6.843, 5.303, 12.789], [9.235, 8.278, 15.026], [8.503, 4.191, 15.244], [5.846, 4.124, 15.456], [2.586, 4.4, 15.173], [7.83, 9.873, 19.224], [4.883, 5.863, 15.921]]}, "structure_after_r2SCAN": {"cell_angstrom": [10.5, 10.5, 28.0], "elements": "O Si O O O O Si O O O Si O O O Si O O Si O Si O Si O O O Si O Si Si O Si Si O O O O Si O O O O O Si O O O O O Si Si Si Si O O O O O O O O Si O O Si Si Si O O Si O Si O O Hf O Hf Hf Hf Hf O Hf O Hf Hf O O Hf O Hf O Hf O Hf O O Hf O O O Hf O Hf O O O O O O O O O O Hf O O O O O O O O O O O Hf Hf Hf O Hf O O Hf O O O O Hf O Hf O Hf O O O O O O V V O Li Li O Li O Li Li Li O O", "tags": "0101000010011010010001010111010000100011110111101101010110111110100100111122112212211212121122221111122122211221212221111222122111121211122221211111111111111111", "positions_angstrom": [[2.121, 7.28, 5.184], [6.42, 9.383, 9.775], [10.264, 1.556, 7.919], [4.894, 9.336, 16.487], [2.691, 8.242, 7.674], [8.355, 8.876, 6.739], [4.831, 10.38, 6.068], [0.05, 10.174, 5.958], [8.123, 2.417, 10.883], [6.27, 8.581, 8.307], [0.687, 0.964, 6.696], [2.324, 9.112, 10.955], [1.263, 2.757, 9.98], [10.127, 7.461, 5.555], [1.499, 7.749, 11.127], [0.096, 8.623, 7.971], [5.405, 4.219, 6.334], [5.71, 4.7, 9.958], [1.073, 3.748, 7.524], [0.381, 2.865, 8.678], [3.674, 9.359, 5.49], [8.708, 3.884, 10.429], [3.021, 3.514, 5.661], [9.074, 9.9, 12.57], [0.8, 4.905, 5.2], [4.652, 6.404, 14.499], [6.947, 3.636, 13.904], [3.526, 8.962, 15.658], [0.868, 6.426, 5.768], [5.707, 3.061, 9.998], [1.425, 3.586, 5.949], [3.498, 0.993, 8.291], [4.831, 1.484, 5.594], [4.603, 10.494, 7.66], [6.591, 0.535, 9.817], [6.742, 6.724, 6.577], [9.913, 8.779, 6.509], [4.023, 2.496, 7.893], [3.399, 0.707, 9.835], [2.2, 4.159, 11.897], [7.801, 8.792, 10.466], [9.966, 4.164, 11.467], [6.857, 8.356, 6.821], [4.601, 5.222, 11.084], [2.397, 6.739, 12.028], [9.476, 3.713, 9.026], [5.428, 1.822, 14.954], [1.055, 6.288, 7.387], [3.262, 5.364, 12.077], [6.609, 2.057, 13.832], [1.317, 7.613, 8.277], [8.903, 8.578, 11.689], [0.813, 2.128, 5.546], [10.432, 8.047, 11.388], [2.126, 0.716, 7.438], [3.553, 0.386, 12.339], [1.048, 4.143, 19.09], [6.137, 9.443, 5.825], [8.27, 7.312, 12.538], [1.485, 6.993, 9.713], [3.644, 10.07, 10.984], [0.69, 1.959, 12.327], [3.771, 5.282, 13.632], [5.452, 5.758, 6.948], [6.565, 1.868, 10.752], [3.242, 7.932, 6.156], [4.287, 6.706, 6.341], [5.005, 9.205, 10.603], [4.372, 2.923, 6.35], [5.309, 5.519, 8.554], [0.894, 3.292, 11.484], [7.358, 4.905, 10.43], [0.59, 6.218, 16.122], [9.691, -0.133, 18.505], [2.731, 3.069, 20.752], [4.481, 4.484, 21.238], [5.65, 5.66, 17.822], [6.578, 2.464, 18.689], [4.481, 9.731, 21.252], [6.236, 5.596, 20.958], [6.117, 8.977, 18.35], [9.73, 3.066, 20.756], [0.981, 4.481, 21.238], [2.78, 8.452, 18.66], [1.979, 2.563, 14.732], [2.731, 0.344, 20.956], [9.103, 6.941, 16.748], [4.48, 8.357, 22.724], [0.704, 1.715, 16.287], [7.977, 3.108, 22.711], [4.618, 0.933, 16.6], [4.431, 4.493, 19.054], [9.732, 1.815, 22.34], [2.73, 8.318, 20.768], [4.478, 3.112, 22.709], [0.982, 9.729, 21.252], [7.923, 6.043, 15.228], [7.086, 8.949, 14.623], [9.681, 8.43, 17.758], [9.649, 3.338, 18.571], [3.779, 7.757, 14.604], [7.983, 4.481, 21.242], [0.981, 5.916, 22.769], [4.597, 1.982, 18.454], [4.482, 0.672, 22.769], [6.228, 3.071, 20.754], [6.229, 8.319, 20.769], [9.77, 5.499, 18.038], [8.437, 1.685, 18.662], [0.982, 0.671, 22.77], [0.984, 3.11, 22.709], [6.337, 3.74, 17.145], [2.732, 7.062, 22.348], [9.984, 3.259, 16.468], [7.987, 5.915, 22.772], [9.731, 0.338, 20.961], [6.233, 0.344, 20.958], [1.613, 6.743, 18.61], [0.466, 1.654, 18.327], [2.676, 1.694, 17.054], [1.068, 9.597, 19.154], [9.732, 5.594, 20.954], [9.729, 8.315, 20.767], [4.481, 5.917, 22.768], [2.099, 1.022, 13.609], [7.98, 9.729, 21.254], [6.232, 1.819, 22.339], [7.84, 4.172, 19.16], [2.909, 3.092, 18.579], [7.125, 7.135, 17.66], [6.324, 0.496, 17.587], [2.732, 1.82, 22.338], [6.11, 1.648, 12.285], [2.73, 5.596, 20.953], [2.428, 4.446, 17.046], [3.236, -0.071, 15.016], [9.061, 10.102, 14.711], [7.982, 0.67, 22.774], [9.733, 7.062, 22.348], [0.982, 8.357, 22.724], [6.233, 7.064, 22.349], [4.368, 9.69, 19.139], [7.977, 8.356, 22.725], [4.566, 7.288, 18.323], [0.473, 0.323, 14.479], [5.991, 6.65, 13.634], [2.377, 8.639, 16.713], [1.102, 5.517, 17.567], [7.644, 7.436, 14.188], [9.616, 0.308, 16.527], [9.288, 1.296, 12.34], [10.217, 7.321, 19.29], [7.978, 1.24, 14.147], [6.857, 5.128, 12.838], [9.31, 8.094, 14.955], [8.385, 3.954, 15.343], [5.726, 3.862, 15.423], [2.52, 4.286, 15.134], [7.885, 9.611, 19.177], [4.938, 5.668, 15.9]]}, "run_times": ["melt and quench of 2 cells with the learned potential PET-MAD, 64 runs (160 atoms): 2,052 to 5,844 s each on 4 vCPUs (AMD EPYC, Intel Xeon).", "r²SCAN relaxation, 127 runs (160 atoms): 99 to 671 s each on 16 vCPUs (AMD EPYC, Intel Xeon).", "HSE06 single point, 4 runs (160 atoms): 463 to 882 s each on 16 vCPUs (AMD EPYC, Intel Xeon)."]}